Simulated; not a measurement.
{"formula": "RbSc5Te8", "space_group": "C2/m", "property": "lattice thermal conductivity", "of": {"temperature_K": 600}, "method": {"name": "the phonons' Boltzmann equation with three-phonon, four-phonon and isotope scattering, and wave-like tunnelling between branches, on forces from r²SCAN+rVV10", "program": "The DFT code, phono3py 4.13 and FourPhonon 1.3, with our own scripts for the force constants", "known_error": "In our test of r²SCAN near 300 K on 7 crystals with such strongly damped phonons, it was typically a factor of 1.4 from the measured value, and mostly too low."}, "notes": ["The crystal is taken as perfectly ordered, and any mixing of its elements on one kind of site, as in a solid solution, would usually lower the conductivity, and greatly if their masses differ widely.", "The conductivity is a mean over directions, for the perfect lattice as it is at 0 K, whether or not that survives to this temperature.", "The force constants were fitted to the forces in 100 randomly displaced supercells, with Born charges found by perturbation theory with r²SCAN.", "The strongest bonds set the cubic forces' share, which says little of a loosely held atom.", "The carriers' medians are weighted by the heat that each mode carries, and that of the free path needn't be the product of the other two. These medians follow whichever modes still carry the heat, so more scattering can raise them.", "The carriers' speed along a direction is only its part that way, and the figures that name no direction are of the mean.", "Branches are counted from the lowest at each wavevector.", "The phonons' mesh has 630 wavevectors, and a listed mode's share of the heat is that of all its equivalent wavevectors together. The modes nearest Γ also stand for the longer waves that the mesh misses, so their shares, and those of the lowest frequencies, depend on the mesh. The four-phonon rates are sampled at random, so the lifetime and share of a mode that is scattered mostly that way can be far off.", "Tunnelling between branches is in the conductivity, and is left out of the shares of the heat and of the medians.", "An element's sites are numbered in the order in which the structure lists them.", "Wavevectors q are in the reciprocal axes of the conventional cell.", "The values leave out spin–orbit coupling.", "The remaining notes are on the crystal's structure and ground state.", "Without spin–orbit coupling, a narrow gap in r²SCAN+rVV10 of a compound of Sb, Te, Hg or Tl can be too wide as well as too narrow.", "With spin–orbit coupling a gap in r²SCAN+rVV10 is usually too narrow, so it needn't be nearer the real one than the gap without."], "caution": "Some of these results are doubtful; see the notes after them.", "values": {"conductivity_W_per_m_K": 0.6, "conductivity_by_axis_W_per_m_K": {"a": 0.48, "b": 0.86, "c": 0.42}, "principal_conductivities_W_per_m_K": [0.4, 0.53, 0.86], "isotopically_pure_conductivity_W_per_m_K": 0.6, "conductivity_in_100_nm_grains_W_per_m_K": 0.54, "conductivity_by_axis_within_one_100_nm_grain_W_per_m_K": {"a": 0.43, "b": 0.79, "c": 0.37}, "frequency_below_which_heat_is_carried_in_100_nm_grains_cm-1": {"50%": 49, "90%": 197}, "percent_of_heat_by_the_lowest_three_branches_in_100_nm_grains": 45, "lattice_thermal_diffusivity_mm2_per_s": 0.46, "isochoric_heat_capacity_MJ_per_m3_K": 1.31, "heat_carriers": {"median_free_path_nm": 4.2, "median_speed_km_per_s": 1.5, "median_lifetime_ps": 3.0, "percent_of_heat_capacity_that_carries_half_the_heat": 1.6}, "heat_carriers_along_the_best_direction": {"median_speed_km_per_s": 1.2, "median_lifetime_ps": 2.3, "percent_of_heat_capacity_that_carries_half_the_heat": 2.7}, "heat_carriers_along_the_worst_direction": {"median_speed_km_per_s": 1.1, "median_lifetime_ps": 6.8, "percent_of_heat_capacity_that_carries_half_the_heat": 0.22}, "frequency_below_which_heat_is_carried_cm-1": {"50%": 39, "90%": 174}, "percent_of_heat_by_frequency_cm-1": {"0 to 25": 36, "25 to 50": 21, "50 to 75": 20, "75 to 100": 8, "100 to 125": 4, "125 to 150": 1, "150 to 175": 0, "175 to 200": 2, "200 to 225": 4, "over 225": 4}, "percent_of_heat_by_branch": {"1": 14, "2": 20, "3": 18, "4": 6, "5": 4, "6": 3, "7 to 42": 36}, "modes_that_carry_the_most_heat": [{"branch": 3, "at": "q = (0, 1/15, 0)", "equivalent_wavevectors": 2, "frequency_cm-1": 20, "speed_km_per_s": 3.7, "lifetime_ps": 19, "percent_of_heat": 3.7}, {"branch": 3, "at": "q = (1/3, 0, 0)", "equivalent_wavevectors": 2, "frequency_cm-1": 19, "speed_km_per_s": 3.4, "lifetime_ps": 17, "percent_of_heat": 2.5}, {"branch": 3, "at": "q = (0, 0, 1/7)", "equivalent_wavevectors": 2, "frequency_cm-1": 16, "speed_km_per_s": 3.4, "lifetime_ps": 16, "percent_of_heat": 2.2}, {"branch": 2, "at": "q = (1/3, 1/15, 0)", "equivalent_wavevectors": 4, "frequency_cm-1": 16, "speed_km_per_s": 2.0, "lifetime_ps": 22, "percent_of_heat": 2.0}, {"branch": 2, "at": "q = (0, 1/15, 1/7)", "equivalent_wavevectors": 4, "frequency_cm-1": 15, "speed_km_per_s": 2.0, "lifetime_ps": 21, "percent_of_heat": 1.9}, {"branch": 1, "at": "q = (0, 0, 1/7)", "equivalent_wavevectors": 2, "frequency_cm-1": 9, "speed_km_per_s": 1.9, "lifetime_ps": 41, "percent_of_heat": 1.8}, {"branch": 3, "at": "q = (1/3, 0, −1/7)", "equivalent_wavevectors": 2, "frequency_cm-1": 20, "speed_km_per_s": 3.1, "lifetime_ps": 15, "percent_of_heat": 1.8}, {"branch": 1, "at": "q = (0, 1/15, 1/7)", "equivalent_wavevectors": 4, "frequency_cm-1": 13, "speed_km_per_s": 2.0, "lifetime_ps": 17, "percent_of_heat": 1.5}], "heat_capacity_weighted_anharmonic_linewidth_percent_of_frequency": 6.9, "that_linewidth_without_four_phonon_scattering_percent": 4.2, "cubic_forces_at_classical_thermal_displacements_percent_of_harmonic": 29, "four_phonon_percent_of_heat_carrying_phonons_scattering": 26, "tunnelling_percent_of_conductivity": 30}, "structure": {"cell": {"a": 21.342, "b": 4.149, "c": 10.239, "beta": 104.3}, "sites": [["Rb", "2a", 0, 0, 0], ["Sc", "2d", 0, 0.5, 0.5], ["Sc", "4i", 0.1557, 0, 0.4766], ["Sc", "4i", 0.2052, 0, 0.845], ["Te", "4i", 0.0749, 0, 0.6659], ["Te", "4i", 0.2623, 0, 0.3415], ["Te", "4i", 0.3361, 0, 0.0015], ["Te", "4i", 0.4156, 0, 0.6865]], "relaxed_in": "r²SCAN+rVV10", "starting_structure": "a calculated one from the Materials Project"}, "ground_state": {"method": "r²SCAN+rVV10", "program": "dft", "energy_above_hull_meV_per_atom": 0, "magnetic_order": "none"}, "notes_on_the_results": {"notes": ["The direction of the lowest principal value lies 23° from c.", "The conductivity would be 37% higher without four-phonon scattering, and unchanged in the relaxation-time approximation.", "Our own correction for the longest sound waves, which phono3py's mesh samples poorly, gives 8% of the conductivity.", "The grains' walls are taken to scatter every phonon. The conductivity in grains includes 0.18 W/(m K) of tunnelling, which was calculated again with the walls' scattering added to the modes' widths. The values by axis within one grain include tunnelling.", "Tunnelling isn't calculated again for the mean values without four-phonon scattering and with one isotope of each element, but is held at 0.18 W/(m K).", "By the fitted force constants, the lowest optical mode at Γ is 33 cm⁻¹, moving the atoms mostly along a, with 90% of its kinetic energy on Rb; and the lowest mode of the waves that double the cell, at q = (1, 0, 1/2), is 20 cm⁻¹, with 82% of its kinetic energy on Te (33% on Te3 and 29% on Te1) and 18% on Sc. Under 40 cm⁻¹ the fit can be off by tens of cm⁻¹, and can hide a weak instability. A mode can be low because its atoms are heavy, so these shares needn't show which atom is held most loosely.", "At 600 K its phonons are strongly damped. Heat then also shifts their frequencies, which is left out, and can change the value by a third or more.", "A separate calculation of its harmonic spectrum, by frozen waves, found no imaginary mode at its own wavevectors."]}, "run_times": {"this_property": ["Drawing of randomly displaced supercells: 1 s on 4 vCPUs (AMD EPYC).", "r²SCAN+rVV10 single point, 104 runs: from 7 s (42 atoms, 4 k-points) to 2.8 min (70 atoms, 18 k-points) on 16 vCPUs, summing to 49 min.", "r²SCAN DFPT permittivity and Born charges with their ground state (14 atoms, 108 k-points, 192-point k-mesh for the density and further k-points of its own for the field's response): 4.5 min on 16 vCPUs (Intel Xeon).", "phono3py and FourPhonon, phonon Boltzmann transport with three-phonon scattering and randomly sampled four-phonon processes, after a fit of force constants to given forces (14 atoms, 630 three-phonon q-points): 8.8 min on 16 vCPUs (AMD EPYC).", "Together these used 17 vCPU-hours."]}}